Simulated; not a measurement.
{"formula": "Sc4NiIr2Zn", "space_group": "R-3m", "property": "orbital make-up of the electronic states", "method": {"name": "r²SCAN, with Löwdin's projections of the states", "program": "our DFT code", "known_error": "In our tests on 61 crystals, our DFT code and VASP agreed within 0.05 eV on a centre and 1 point on a share nine times in ten, but another choice of orbitals often changes a share by 10 to 60% of itself, and typically moves a centre by 0.1 eV, or by 0.3 for an early metal's d and 0.7 for a metal's p."}, "notes": ["Our DFT code projects the states on free atoms' orbitals, made orthogonal by Löwdin's method, and our own script averages over energy, so counts and shares are approximate.", "A shell's centre is the mean energy of the middle 80% of its filled states, over all its element's atoms, and its marks are the means around their 10% and 90% points. Its count includes its share of the bonds, so a formally empty shell has one too.", "In our tests against measurement (in arXiv:1505.05245 and arXiv:2007.11150), r²SCAN put the d states of Zn and Cd 1.6 to 3.2 eV too high.", "Energies are from the Fermi level, and states are counted down to −12 eV, or −17 for Sc 3d and Zn 3d. A shell may have gaps between its marks, so its centre is a mean and needn't be a level. Weight in a distant band can pull a mark far out, and the centre too.", "Densities of states are of both spins, and are converged to about 5%, except beside narrow peaks and in dips. Those at the Fermi level are averaged over about 0.1 eV, so beside a steep edge they take in its tail.", "The rest of the states lies in shells that aren't named, such as most elements' outer s, or in no orbital, as between the atoms. Most metals' empty p shells aren't projected on, so their neighbours' counts and shares take in part of that weight.", "The d shell of Sc is wide enough to take in part of the neighbours' states, so its weight in the filled states and at the Fermi level can be too high.", "These states are calculated without spin–orbit coupling, which would split Ir 5d."], "values": {"filled_shells": {"Sc 3d": {"electrons_per_atom": 1.9, "centre_eV": -2.52, "lower_mark_eV": -4.5, "upper_mark_eV": -0.5}, "Ni 3d": {"electrons_per_atom": 8.9, "centre_eV": -2.01, "lower_mark_eV": -3.2, "upper_mark_eV": -1.4}, "Ir 5d": {"electrons_per_atom": 8.1, "centre_eV": -3.07, "lower_mark_eV": -3.9, "upper_mark_eV": -1.9}, "Zn 3d": {"electrons_per_atom": 9.9, "centre_eV": -7.63, "lower_mark_eV": -7.7, "upper_mark_eV": -7.6}}, "states_at_the_fermi_level_per_eV_per_atom": 0.59, "mean_states_per_eV_per_atom_in_ranges_from_the_fermi_level": {"−1.5 to 0 eV": 0.46, "−0.3 to 0 eV": 0.44, "0 to 0.3 eV": 0.62, "0 to 1.5 eV": 0.71}, "shares_at_the_fermi_level_percent": {"Sc 3d": 39, "Ir 5d": 16, "Ni 3d": 15, "the rest": 30}, "states_at_the_fermi_level_per_eV_per_atom_of_its_element": {"Sc 3d": 0.46, "Ni 3d": 0.71, "Ir 5d": 0.37, "Zn 3d": 0.01}}, "structure": {"cell": {"a": 4.558, "c": 22.341}, "sites": [["Sc", "6c", 0, 0, 0.1223], ["Sc", "6c", 0, 0, 0.3726], ["Ni", "3a", 0, 0, 0], ["Ir", "6c", 0, 0, 0.2494], ["Zn", "3b", 0, 0, 0.5]], "relaxed_in": "r²SCAN", "starting_structure": "a calculated one from the Alexandria database"}, "ground_state": {"method": "r²SCAN", "program": "our DFT code", "energy_above_hull_meV_per_atom": 5, "magnetic_order": "none"}, "notes_on_the_results": {"notes": ["Within 1.5 eV of the Fermi level the density of states, per eV and atom and averaged over about 0.1 eV, is highest (1.02) at +1.30 eV. Within 1.5 eV of the Fermi level it is lowest (0.28) at −1.05 eV."]}, "run_times": {"this_property": ["Our DFT code, r²SCAN single point with density of states (8 atoms, 9×9×9 k-mesh, 17×17×17 k-mesh for the density of states): 25 s on 16 vCPUs (AMD EPYC)."]}}